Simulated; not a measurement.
{"material": "amorphous Al₂SiO₅", "defect": "Cu in place of Al", "method": "These results are calculated by density functional theory, in the hybrid HSE06 unless a key names another functional. The film is modelled by 6 periodic cells, with no surface, which were chosen from 8 for a low energy, a wide gap and few dangling bonds. First the learned potential PET-MAD-S 1.6 quenched them from the melt at about 70 K/ps, with springs to keep hot anions from pairing. r²SCAN then aged each by keeping whichever of over 100 local disturbances lowered it, and r²SCAN+rVV10 relaxed it to zero stress. Plain r²SCAN then relaxed its atoms once more. Each site is a random Al atom of a cell. The film only relaxes about the defect, and isn't melted or annealed with it, so an impurity that was there during growth may be bonded otherwise. Our plane-wave PAW DFT code relaxed each charge at fixed volume and spin, first in r²SCAN (500 eV) from distorted starts and from the neighbouring charges' structures, and then in HSE06 (450 eV) from the best of those, at the k-point (¼, ¼, ¼), with Γ too for the band edges. Spin–orbit coupling and zero-point motion are left out. Charged cells have Kumagai and Oba's correction, and vertical levels that of Gake et al., both in our own code, with the film's dielectric constants from perturbation theory in r²SCAN, at Γ in one to three of its cells.", "known_error": "In our tests, mostly on vacancies, H and main-group guests in oxides and nitrides, a site's thermodynamic level in HSE06 moved by 0.05 eV in VASP at the same structures (root mean square), by 0.2 in a cell four times as large, and by 0.2 with 60% more starts, which moved a mean of six sites by 0.1. Most hardly moved, and a few by 1 eV or more. Those starts moved HSE06's vertical levels by 0.4 eV, and formation energies in both HSE06 and r²SCAN by 0.2, apart from two sites in Si₃N₄. Where we compared them, HSE06's gaps of such cells lay from about 1.5 eV under measured ones (SiO₂ and AlN) to about 1 over (Nb₂O₅), so whether a level near an edge is in a real film's gap isn't settled.", "check_against_measurements": "In HSE06, eleven vertical levels in amorphous oxides were 0.9 eV from measured absorption, photoemission and detrapping energies (root mean square), which misses our bar of 0.6, though an absorption also has the attraction that these leave out. The error in a change was 1.2 eV, against 2.1 for predicting none. HSE06's thermodynamic levels in two silicate glasses failed against redox potentials in melts: under 80% of pairs were in order, and changes were worse than predicting none. A melt compensates each charge and these cells don't, and the errors follow the defect's charge, by about 1 eV for each unit.", "warnings": ["Some of these results are doubtful; see the notes after them."], "definitions": "A level is the Fermi level at which two relaxed charges are equal in energy, whatever barrier lies between them. A vertical level keeps the atoms of its first charge, and has no attraction between electron and hole. Each method's edges are its own highest filled and lowest empty levels of the same cell with nothing added. They can be tail states, and they and the film's own traps can lie on the miscoordinated atoms that a fast quench leaves. U is the level at which a charge gains an electron less that at which it loses one. It is given only at sites where every carrier is on or beside the defect, and the spin on the Cu changes in both steps with no bond between anions made or broken, so its mean needn't be the difference of the mean levels. A carrier counts as spread if under about half of it lies in a sphere of 15 atoms' volume. So small a cell can't hold a shallow, hydrogen-like state. A state with no unpaired electron is spin-restricted. Each method has its own state of each charge, which is the lowest that it found, except that one with a spread carrier has to be 0.7 eV lower to count, and one with a carrier trapped elsewhere 0.5 eV. Charges that weren't tried can be lower, as the film itself can trap further carriers. A bond is any contact within 0.45 Å of the covalent radii's sum that no third atom bridges at over 80°. Formation energies have the Fermi level at the method's own valence edge, and exchange atoms with fcc Cu and fcc Al. They leave out what the glass itself gained, where undoing the defect shows a gain. If the Cu held all the change, its formal valence would be the charge plus 3. An atom's spin or share is that in its Voronoi cell.", "charges_tried": ["+1", "0", "−1", "−2"], "site": "2 of 6", "place_angstrom": [1.66, 1.98, 1.41], "bonds_of_the_Al_that_was_there_in_r2scan": "O at 1.67, O at 1.77, O at 1.81, O at 1.91 Å", "the_host_cells_atoms_by_number_of_bonds_in_r2scan": {"Al": {"4": 16, "5": 11, "6": 1}, "O": {"2": 30, "3": 38, "4": 2}, "Si": {"4": 13, "5": 1}}, "structure_before_relaxing_made_from_the_r2scan_host": {"lattice_angstrom": [[11.079, -0.088, 0.298], [-0.092, 10.997, 0.283], [0.301, 0.283, 11.0]], "positions_angstrom": {"Al1": [8.32, 9.48, 2.45], "Al2": [10.05, 2.22, 4.57], "Al3": [3.9, 4.94, 5.6], "Al4": [10.62, 6.99, 7.63], "Al5": [1.14, 9.15, 8.44], "Al6": [11.02, 3.93, 8.86], "Al7": [6.73, 7.76, 1.26], "Al8": [3.5, 9.99, 9.4], "Al9": [7.45, 3.25, 11.13], "Al10": [9.58, 10.1, 8.43], "Al11": [2.56, 9.08, 6.22], "Al12": [9.04, 7.84, 9.87], "Al13": [9.25, 2.22, 7.67], "Al14": [9.83, 6.77, 1.88], "Al15": [8.51, 3.86, 2.86], "Al16": [9.54, 1.32, 1.43], "Al17": [9.08, 5.54, 4.96], "Al18": [2.67, 10.23, 3.21], "Al19": [0.98, 4.23, 3.86], "Al20": [7.14, 1.62, 5.82], "Al21": [6.53, 9.28, 9.59], "Al22": [8.64, 0.31, 10.36], "Al23": [6.57, 4.61, 5.22], "Al24": [4.54, 7.04, 9.1], "Al25": [0.09, 7.11, 4.33], "Al26": [6.05, 2.32, 2.96], "Al27": [8.04, 5.15, 8.1], "O28": [1.95, 9.27, 10.18], "O29": [0.46, 5.68, 8.0], "O30": [9.19, 2.15, 3.0], "O31": [6.58, 2.79, 4.61], "O32": [3.12, 4.11, 4.31], "O33": [7.68, 5.02, 3.88], "O34": [10.85, 0.31, 4.79], "O35": [7.87, 5.13, 6.3], "O36": [8.77, 2.04, 11.02], "O37": [8.8, 9.84, 4.04], "O38": [9.01, 0.75, 8.56], "O39": [4.33, 9.93, 3.52], "O40": [2.69, 5.3, 6.7], "O41": [7.09, 3.27, 1.89], "O42": [9.29, 3.86, 8.23], "O43": [2.78, 7.23, 0.8], "O44": [4.39, 2.6, 2.6], "O45": [6.68, 2.18, 7.42], "O46": [2.12, 1.47, 8.75], "O47": [9.19, 9.67, 6.52], "O48": [2.08, 0.93, 2.95], "O49": [10.76, 4.17, 10.54], "O50": [5.41, 6.93, 7.6], "O51": [6.47, 0.67, 2.85], "O52": [2.1, 10.29, 4.94], "O53": [2.97, 2.56, 10.99], "O54": [4.42, 0.45, 9.49], "O55": [5.19, 3.97, 6.36], "O56": [4.92, 6.14, 10.51], "O57": [1.19, 8.13, 6.9], "O58": [0.13, 1.49, 0.96], "O59": [1.9, 1.23, 6.1], "O60": [2.02, 9.55, 1.78], "O61": [4.74, 0.02, 0.97], "O62": [0.26, 10.78, 8.01], "O63": [2.81, 6.72, 8.91], "O64": [0.75, 2.51, 4.41], "O65": [9.88, 6.75, 10.98], "O66": [11.14, 8.75, 4.73], "O67": [10.19, 6.49, 6.04], "O68": [4.82, 8.81, 9.49], "O69": [8.16, 4.76, 10.61], "O70": [8.91, 10.67, 1.36], "O71": [9.78, 6.63, 3.64], "O72": [10.52, 8.4, 8.78], "O73": [4.28, 3.05, 8.61], "O74": [5.27, 7.12, 1.75], "O75": [6.09, 2.35, 10.58], "O76": [10.08, 4.07, 4.4], "O77": [3.99, 8.23, 5.79], "O78": [9.46, 4.86, 1.74], "O79": [6.57, 9.38, 2.09], "O80": [3.86, 5.07, 1.9], "O81": [1.8, 3.55, 2.3], "O82": [0.22, 7.73, 1.23], "O83": [6.73, 8.28, 5.76], "O84": [7.4, 9.39, 8.09], "O85": [1.94, 4.03, 8.9], "O86": [8.38, 7.82, 1.85], "O87": [5.28, 6.05, 5.12], "O88": [7.28, 7.98, 10.51], "O89": [6.83, 10.92, 5.97], "O90": [6.76, 10.86, 10.44], "O91": [8.91, 6.65, 8.48], "O92": [9.09, 9.67, 10.1], "O93": [6.51, 4.49, 8.61], "O94": [1.26, 5.91, 4.01], "O95": [2.74, 9.84, 7.84], "O96": [8.93, 1.95, 5.95], "O97": [11.11, 2.34, 7.89], "Si98": [5.34, 7.43, 6.08], "Si99": [1.15, 1.21, 7.51], "Si100": [1.43, 0.9, 4.54], "Si101": [9.64, 5.13, 11.1], "Si102": [5.55, 0.85, 10.54], "Si103": [7.43, 9.55, 6.48], "Si104": [10.03, 9.82, 5.03], "Si105": [1.62, 8.35, 0.8], "Si106": [2.1, 5.53, 8.14], "Si107": [5.66, 3.39, 7.85], "Si108": [2.92, 2.74, 9.41], "Si109": [3.39, 3.83, 2.73], "Si110": [5.46, 10.49, 2.56], "Si111": [4.12, 6.33, 0.95], "Cu112": [1.66, 1.98, 1.41]}}, "gap_in_hse06_ev": 5.74, "gap_in_r2scan_ev": 4.62, "levels": [{"charges": "+1/0", "above_valence_edge_in_hse06_ev": 0.56, "below_conduction_edge_in_hse06_ev": 5.18, "above_valence_edge_in_r2scan_ev": -0.15}, {"charges": "0/−1", "above_valence_edge_in_hse06_ev": 1.86, "below_conduction_edge_in_hse06_ev": 3.89, "above_valence_edge_in_r2scan_ev": 1.39, "notes_on_hse06": ["Here the spin changes on the atoms beside the Cu, and hardly on the Cu itself."]}, {"charges": "−1/−2", "above_valence_edge_in_hse06_ev": 5.09, "below_conduction_edge_in_hse06_ev": 0.66, "above_valence_edge_in_r2scan_ev": 4.08}], "vertical_levels": [{"from_charge": "+1", "to_charge": "0", "above_valence_edge_in_hse06_ev": 4.95, "below_conduction_edge_in_hse06_ev": 0.8}, {"from_charge": "0", "to_charge": "−1", "above_valence_edge_in_hse06_ev": 3.04, "below_conduction_edge_in_hse06_ev": 2.7}, {"from_charge": "−1", "to_charge": "0", "above_valence_edge_in_hse06_ev": 0.53, "below_conduction_edge_in_hse06_ev": 5.22}, {"from_charge": "−1", "to_charge": "−2", "above_valence_edge_in_hse06_ev": 6.35, "below_conduction_edge_in_hse06_ev": -0.61, "notes_on_hse06": ["Here it lies within the conduction band."]}, {"from_charge": "−2", "to_charge": "−1", "above_valence_edge_in_hse06_ev": 3.5, "below_conduction_edge_in_hse06_ev": 2.25}], "states_in_hse06": [{"charge": "+1", "unpaired_electrons": 1, "carriers": "on or beside the defect", "lowest_of_the_charges_tried_at_fermi_levels": "below 0.56 eV", "formation_energy_in_r2scan_ev": 7.76, "correction_included_in_hse06_ev": 0.24, "bonds_of_the_added_Cu": "O at 1.80, O at 1.86, O at 1.91, O at 2.06 Å", "new_bonds_between_anions": ["O53–O58 at 1.48 Å"], "atoms_with_most_spin": [{"atom": "Cu112", "spin": 0.7}, {"atom": "O58", "spin": 0.14, "from_the_added_atom_angstrom": 1.8, "bonds": "O at 1.48, Cu at 1.80 Å"}], "other_minima": [{"uncorrected_energy_over_this_in_hse06_ev": -0.04, "unpaired_electrons": 3, "carriers": "some trapped elsewhere in the film"}, {"uncorrected_energy_over_this_in_hse06_ev": 0.05, "unpaired_electrons": 1, "carriers": "some trapped elsewhere in the film"}, {"uncorrected_energy_over_this_in_hse06_ev": 0.62, "unpaired_electrons": 3}, {"uncorrected_energy_over_this_in_hse06_ev": 0.66, "unpaired_electrons": 1}], "unpaired_electrons_tried_in_either_method": [1, 3], "starts": {"HSE06": 9, "r²SCAN": 18}, "largest_force_ev_per_angstrom": 0.029, "relaxed_positions_of_atoms_that_moved_over_0.15_angstrom": {"Al9": [7.25, 3.43, 10.54], "Al16": [8.18, 1.49, 1.62], "Al19": [0.82, 4.21, 3.89], "Al26": [5.98, 2.46, 2.9], "O32": [3.38, 4.08, 4.36], "O36": [8.44, 2.12, 10.82], "O39": [4.45, 10.23, 3.61], "O41": [7.25, 3.16, 1.85], "O45": [6.55, 2.03, 7.37], "O48": [2.04, 0.86, 3.08], "O51": [6.61, 0.83, 2.51], "O53": [2.94, 2.48, 10.81], "O55": [5.29, 4.08, 6.46], "O58": [1.84, 1.0, 0.14], "O60": [2.15, 9.42, 1.93], "O69": [8.16, 4.92, 10.61], "O70": [8.72, 10.9, 1.36], "O75": [5.87, 2.39, 10.62], "O81": [1.77, 3.69, 2.44], "O93": [6.71, 4.16, 8.78], "O94": [1.24, 5.84, 4.18], "Si108": [2.88, 2.75, 9.2], "Cu112": [1.67, 2.02, 1.61]}}, {"charge": "0", "unpaired_electrons": 2, "carriers": "on or beside the defect", "lowest_of_the_charges_tried_at_fermi_levels": "above 0.56 eV and below 1.86 eV", "formation_energy_in_r2scan_ev": 7.61, "bonds_of_the_added_Cu": "O at 1.85, O at 1.86, O at 1.95, O at 1.97 Å", "atoms_with_most_spin": [{"atom": "Cu112", "spin": 0.88}, {"atom": "O58", "spin": 0.84, "from_the_added_atom_angstrom": 1.9, "bonds": "Al at 1.79, Cu at 1.86 Å"}, {"atom": "O53", "spin": 0.12, "from_the_added_atom_angstrom": 1.8, "bonds": "Si at 1.57, Cu at 1.85 Å"}], "other_minima": [{"uncorrected_energy_over_this_in_hse06_ev": 0.69, "unpaired_electrons": 0}, {"uncorrected_energy_over_this_in_hse06_ev": 1.1, "unpaired_electrons": 2}], "unpaired_electrons_tried_in_either_method": [0, 2], "starts": {"HSE06": 3, "r²SCAN": 16}, "largest_force_ev_per_angstrom": 0.028, "relaxed_positions_of_atoms_that_moved_over_0.15_angstrom": {"Al19": [1.35, 4.18, 3.89], "O30": [9.37, 2.13, 2.91], "O33": [7.58, 5.14, 3.81], "O43": [2.7, 7.11, 0.84], "O53": [3.04, 2.74, 10.88], "O58": [0.18, 1.32, 0.59], "O74": [5.19, 7.27, 1.68], "O76": [9.76, 4.03, 4.41], "O80": [4.1, 5.05, 1.9], "O81": [1.96, 3.6, 2.27], "Si109": [3.53, 3.8, 2.65], "Cu112": [1.77, 1.89, 1.35]}}, {"charge": "−1", "unpaired_electrons": 1, "carriers": "on or beside the defect", "lowest_of_the_charges_tried_at_fermi_levels": "above 1.86 eV and below 5.09 eV", "formation_energy_in_r2scan_ev": 9.0, "correction_included_in_hse06_ev": 0.21, "bonds_of_the_added_Cu": "O at 1.77, O at 1.88, O at 1.92 Å", "atoms_with_most_spin": [{"atom": "Cu112", "spin": 0.79}], "unpaired_electrons_tried_in_either_method": [1], "starts": {"HSE06": 2, "r²SCAN": 14}, "largest_force_ev_per_angstrom": 0.027, "relaxed_positions_of_atoms_that_moved_over_0.15_angstrom": {"Al16": [9.63, 1.26, 1.32], "Al19": [1.35, 4.18, 3.9], "O30": [9.38, 2.11, 2.89], "O33": [7.59, 5.12, 3.79], "O43": [2.71, 7.09, 0.84], "O48": [2.09, 0.93, 3.11], "O53": [3.11, 2.83, 10.86], "O58": [0.14, 1.15, 0.52], "O60": [2.09, 9.43, 1.89], "O73": [4.3, 3.02, 8.43], "O76": [9.77, 4.02, 4.39], "O80": [4.09, 4.98, 1.86], "O85": [1.94, 4.04, 8.75], "Si109": [3.51, 3.74, 2.63], "Cu112": [1.46, 2.18, 1.11]}}, {"charge": "−2", "unpaired_electrons": 0, "carriers": "on or beside the defect", "lowest_of_the_charges_tried_at_fermi_levels": "above 5.09 eV", "formation_energy_in_r2scan_ev": 13.08, "correction_included_in_hse06_ev": 1.06, "bonds_of_the_added_Cu": "O at 1.78, O at 1.86 Å", "other_minima": [{"uncorrected_energy_over_this_in_hse06_ev": 0.08, "unpaired_electrons": 0}], "unpaired_electrons_tried_in_either_method": [0, 2], "starts": {"HSE06": 2, "r²SCAN": 11}, "largest_force_ev_per_angstrom": 0.035, "relaxed_positions_of_atoms_that_moved_over_0.15_angstrom": {"Al19": [1.32, 4.18, 3.87], "O31": [6.71, 2.81, 4.54], "O33": [7.6, 5.14, 3.77], "O45": [6.79, 2.24, 7.33], "O48": [2.21, 0.98, 3.22], "O52": [2.04, 10.21, 5.06], "O53": [3.35, 2.9, 10.8], "O55": [5.24, 3.98, 6.21], "O58": [0.1, 0.84, 0.89], "O60": [2.09, 9.41, 1.93], "O64": [0.73, 2.61, 4.53], "O70": [8.64, 10.67, 1.39], "O73": [4.3, 2.99, 8.31], "O76": [9.77, 4.03, 4.38], "O79": [6.48, 9.3, 2.22], "O80": [4.01, 4.92, 1.79], "O85": [1.96, 4.04, 8.73], "O94": [1.23, 5.86, 4.19], "Si107": [5.71, 3.41, 7.7], "Si108": [3.02, 2.82, 9.28], "Si109": [3.37, 3.67, 2.53], "Cu112": [1.54, 1.81, 0.55]}}], "notes_on_the_results": {"warnings": ["HSE06 often shares a hole between two O in silica, as at five of our six sites of Al there, where spin resonance finds it on one."]}}